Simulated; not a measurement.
{"formula": "AgBiS2", "space_group": "R-3m", "property": "point defect", "of": {"defect": "Bi vacancy"}, "method": {"name": "r²SCAN supercell at one k-point, searched from several starting structures in PBEsol, corrected for its size, and set against HSE06's band edges", "program": "VASP 6.6.1, with our DFT code for the band edges and the permittivity, and pydefect 0.10.1 for the correction"}, "notes": ["Charges from +1 to −3 were calculated, in a supercell of 48 atoms whose images lie 10.5 Å apart. There, at one mean-value k-point, away from Γ, VASP relaxed 17 defect structures with PBEsol, and then, with r²SCAN, the best at each charge that the defect held. A relaxation stops, often at its first step in the second functional, once it is predicted to gain under 4 meV more in the first or 8 meV in the second, and that gain is counted. One that runs out of steps may have up to 50 meV left. The size correction (after Kumagai and Oba) uses a static permittivity of 34 to 116 by axis.", "Only the nearest neighbours are listed, so longer bonds may be left out.", "The remaining notes are on the crystal's structure and ground state.", "A measured crystal that otherwise matches it is reported with a distortion to a lower symmetry, which the calculated one lacks.", "r²SCAN puts Cu's and Ag's filled d levels too high, so such a compound's gap is typically 0.6 to 1.1 eV too narrow, and can close.", "With spin–orbit coupling a gap in r²SCAN is usually too narrow, so it needn't be nearer the real one than the gap without."], "caution": "Some of these results are doubtful; see the notes after them.", "values": {"stable_charges": null, "transition_levels": null, "formation_energy_with_fermi_level_at_valence_band_top_eV": null, "formation_energy_with_fermi_level_in_mid_gap_eV": null}, "structure": {"cell": {"a": 4.027, "c": 19.01}, "sites": [["Ag", "3a", 0, 0, 0], ["Bi", "3b", 0, 0, 0.5], ["S", "6c", 0, 0, 0.2525]], "relaxed_in": "r²SCAN", "starting_structure": "a calculated one from the Materials Project"}, "ground_state": {"method": "r²SCAN", "program": "our DFT code", "energy_above_hull_meV_per_atom": 10, "magnetic_order": "none"}, "notes_on_the_results": {"notes": ["The band edges are HSE06's, by our DFT code, 1.1 eV apart. Aligned by the mean electrostatic potential, HSE06's valence-band top lies 0.33 eV below r²SCAN's, and its conduction-band bottom level with r²SCAN's, whose gap is 0.77 eV with the supercell's settings. These values leave out spin–orbit coupling, which narrows the ground state's gap by 0.41 eV. Unless it is said below, a deep level stays put while those edges move, so its depth changes by that edge's shift.", "The defect's levels aren't settled, since at a charge of +1 the whole cell rearranged. Started from the same rearrangement, the perfect supercell falls by 0.14 eV in PBEsol, so at the search's rough settings the crystal itself isn't stable.", "The study goes on without counting those runs of the defect, so none of the numbers below is settled. Started from the distortion around one of the defect's states, the perfect supercell falls by 0.14 eV in PBEsol, and each state's energy may hold a gain of that kind. As the Fermi level rises through the gap, the defect's charge goes from +1 to −3. (+1/−3) lies 0.17 eV above the valence-band top and 0.93 eV below the conduction-band bottom. It takes more than one electron at once (negative U), and there the charge 0 lies 0.50 eV higher by a hydrogen-like estimate, −1 lies 0.33 eV higher and −2 lies 0.17 eV higher by a hydrogen-like estimate.", "At a charge of −3, its 6 nearest S (at first 2.84 Å away) move about 0.2 Å outwards. At a charge of +1, one S atom nearby moves 2.5 Å, into the empty site, and then has 2 S at 2.09 Å.", "Formation energy, not settled: −0.12 eV with the Fermi level in mid-gap (0.84 eV at the valence-band top and −1.78 eV at the conduction-band bottom), under the conditions of growth that favour the defect most, with a chemical potential, counted from the element at 0 K, of −1.03 eV for Bi, in equilibrium with solid Ag₂S from the Materials Project, solid AgBi₃S₅ from the Materials Project and solid AgS₂ (structure by analogy). Under the conditions that favour it least, it costs 0.51 eV more. Where the energy is below zero, the defect would form until it had moved the Fermi level. These energies put the crystal 8 meV per atom above its competing phases of other formulas, which is within the functional's error, so it is taken as level with them, which narrows the chemical potentials' range or fixes them.", "At a charge of +1 and −1 at least one starting structure didn't settle, or rearranged the whole cell, and is left out. At a charge of −1 or above, the vacancy's holes can bond the anions around it in many ways. So further starting structures brought those anions together, or moved one towards the empty site. The most promising new structures, if any, were also relaxed in r²SCAN, and count where it finds them clearly lower. A still lower one isn't ruled out.", "These further numbers aren't settled. Another state at a charge of +1 isn't counted, since the whole cell rearranged. If it is counted, then by r²SCAN's own states, at +1, −1 and −3, (+1/−3) lies 0.22 eV above the valence-band top. A rearranged cell's energy may include the 0.14 eV that the perfect supercell gains too.", "The remaining notes are on the crystal's structure and ground state.", "The crystal lies 10 meV per atom above another structure of this formula, one from our own calculations in space group P3_121."], "on_the_method": {"known_error": "This sort of defect wasn't checked systematically, but donors' levels deeper than 0.1 eV were 0.4 eV from measured ones on average, and anion vacancies' 0.6 eV; formation energies were 0.5 eV off for Schottky and Frenkel pairs, nearly all in halides, and a like calculation of neutral oxygen vacancies was 0.8 eV off."}}, "run_times": {"this_property": ["Our DFT code, r²SCAN single point (4 atoms, 108 k-points): 5 s on 4 vCPUs (AMD EPYC).", "Our DFT code, HSE06 single point with band energies (4 atoms, 196 k-points, bands at 6 k-points): 55 s on 16 vCPUs (AMD EPYC).", "Our DFT code, HSE06 single point (4 atoms, 196 k-points): 13 s on 16 vCPUs (AMD EPYC).", "Our DFT code, r²SCAN single point with band energies (4 atoms, 196 k-points, bands at 4 k-points): 5 s on 4 vCPUs (AMD EPYC).", "Our DFT code, r²SCAN DFPT Γ-point phonons, permittivity and Born charges with their ground state (4 atoms, 196 k-points, 12×12×12 k-mesh for the density and further k-points of its own for the field's response): 50 s on 4 vCPUs (AMD EPYC).", "Our DFT code, r²SCAN DFPT Γ-point phonons with their ground state (4 atoms, 864 k-points): 15 s on 16 vCPUs (AMD EPYC).", "pydefect, finite-size charge corrections, 19 runs: 2 to 3 s each on 4 vCPUs (AMD EPYC), summing to 39 s.", "Its runs, timed or not, include those on the perfect crystal, and any on an element, but not those behind its hull of competing phases."]}}